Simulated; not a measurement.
{"formula": "Pb3TiO6", "space_group": "Cmc2_1", "property": "band gap under pressure", "method": {"name": "r²SCAN, from cells of slightly less and more volume with the shape and atoms relaxed, at 0 K", "program": "dft", "known_error": "In our tests of r²SCAN on nine mostly stiff crystals without moments, the gap's dE/d ln V was on average 1.0 eV from the measured one and its dE/dP 7 meV per GPa, though a soft crystal's error per GPa can be many times that."}, "notes": ["The slopes leave out spin–orbit coupling, which can change them.", "The remaining notes are on the crystal's structure and ground state.", "The gap in r²SCAN is typically 20 to 30% too narrow, by our tests."], "caution": "Some of these results are doubtful; see the notes after them.", "values": {"gap_slope_with_pressure_meV_per_GPa": null, "gap_slope_with_log_volume_eV": -0.01, "least_direct_gap_slope_with_log_volume_eV": 0.36, "hydrostatic_bulk_modulus_GPa": null}, "structure": {"cell": {"a": 9.422, "b": 12.106, "c": 5.428}, "sites": [["Pb", "4a", 0, 0.092, 0], ["Pb", "8b", 0.1904, 0.3976, 0.0466], ["Ti", "4a", 0, 0.2729, 0.5668], ["O", "4a", 0, 0.234, 0.2396], ["O", "4a", 0, 0.4166, 0.5878], ["O", "8b", 0.1464, 0.0172, 0.2752], ["O", "8b", 0.1466, 0.2148, 0.7567]], "relaxed_in": "r²SCAN", "starting_structure": "a calculated one from the Alexandria database"}, "ground_state": {"method": "r²SCAN", "program": "dft", "energy_above_hull_meV_per_atom": 105, "band_gap_eV": 1.37, "band_gap_with_spin_orbit_eV": 1.34, "magnetic_order": "none"}, "notes_on_the_results": {"notes": ["With 2% less and more volume (steps of 0.02 in ln V), and the shape and atoms relaxed, the pressure changes by +1.65 and −1.42 GPa, which is a bulk modulus of 76.9 GPa. Each 1% of volume changes a by 0.52%, b by 0.28% and c by 0.20%. Since layers, chains and molecules are too easily squeezed without dispersion forces, that modulus can't be trusted, and nor can a slope per GPa, so neither counts as a result.", "The r²SCAN gap changes by +1 meV when squeezed and by 0 meV when stretched, so dE/d ln V is −0.01 eV and dE/dP is 0.1 meV per GPa.", "The least direct gap changes by −8 meV when squeezed and by +7 meV when stretched, so its dE/d ln V is 0.36 eV and its dE/dP is −4.7 meV per GPa.", "A small strain leads to a lower energy, so the structure may be unstable, and these results are for it with its symmetry kept.", "A slope of under 1 eV in the volume is within the method's error, so even its sign is unsure."]}, "run_times": {"this_property": ["r²SCAN relaxation in a fixed cell, 8 runs (20 atoms, 120 k-points): from 26 s (3 steps) to 65 s (8 steps) on 16 vCPUs (AMD EPYC), summing to 5.4 min.", "r²SCAN single point with band energies, 3 runs (20 atoms, 32 k-points): from 14 s (bands at 43 k-points) to 18 s (bands at 41 k-points) on 16 vCPUs (AMD EPYC), summing to 46 s.", "Together these used 99 vCPU-minutes."]}}